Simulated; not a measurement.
{"formula": "Ba3Sr3Sb2N2", "space_group": "P6_3/mmc", "property": "Seebeck coefficient against doping and temperature", "of": {"carriers": "holes"}, "method": {"name": "Boltzmann equation at a constant relaxation time, on HSE06's bands with spin–orbit coupling, as our own script fitted them to its levels and r²SCAN's", "program": "The DFT code and BoltzTraP2 26.3.1", "known_error": "In our tests on 16 doped crystals with gaps under 1 eV in r²SCAN, it missed 66 measured coefficients by 20 μV/K in the median, and nine in ten by under 70. Our checks add no k-points between the lines that a note describes, so a value can occasionally be off by several times what they show, above all where many bands cross near an edge, as in a supercell."}, "notes": ["Each mass is that of one parabolic band with as many holes and the same conductivity or Seebeck coefficient.", "The values without an axis are for grains of all orientations side by side.", "While one sign of carrier conducts, the coefficient depends on how the relaxation time changes with energy, and not on its length. The second set of values has scattering in proportion to the density of states, which in doped crystals missed measurements by more, nearly always falling short, and sometimes had the wrong sign.", "Doping only moves the Fermi level in the static crystal's bands, which is crude at 10²¹ per cm³. Phonon drag and polarons are left out, and whether the crystal can be so doped or so heated isn't calculated.", "The remaining notes are on the crystal's structure and ground state.", "Without spin–orbit coupling, a narrow gap in r²SCAN+rVV10 of a compound of Sb, Te, Hg or Tl can be too wide as well as too narrow."], "values": {"net_doping_per_cm3": [1e+18, 1e+19, 1e+20, 1e+21], "seebeck_coefficient_microvolt_per_K": {"300 K": [345, 172, 70, 29], "600 K": [473, 283, 132, 54], "900 K": [553, 359, 187, 76]}, "seebeck_coefficient_with_scattering_by_density_of_states_microvolt_per_K": {"300 K": [270, 97, 21, -29], "600 K": [376, 187, 50, -32], "900 K": [448, 254, 88, -24]}, "seebeck_coefficient_by_axis_microvolt_per_K": {"a": {"300 K": [354, 185, 74, 28], "600 K": [486, 295, 137, 49], "900 K": [561, 366, 190, 71]}, "c": {"300 K": [335, 159, 65, 30], "600 K": [456, 267, 125, 62], "900 K": [541, 348, 182, 84]}}, "conductivity_over_relaxation_time_1e18_per_ohm_m_s": {"300 K": [0.088, 0.81, 6.2, 31], "600 K": [0.07, 0.67, 5.6, 28], "900 K": [0.055, 0.54, 4.7, 25]}, "conductivity_over_relaxation_time_by_axis_1e18_per_ohm_m_s": {"a": {"300 K": [0.066, 0.62, 5.6, 28], "600 K": [0.058, 0.57, 5.0, 26], "900 K": [0.048, 0.47, 4.2, 22]}, "c": {"300 K": [0.13, 1.2, 7.3, 36], "600 K": [0.094, 0.89, 6.6, 33], "900 K": [0.069, 0.67, 5.5, 29]}}, "undoped_seebeck_coefficient_microvolt_per_K": {"600 K": 171, "900 K": 57}, "undoped_seebeck_coefficient_with_scattering_by_density_of_states_microvolt_per_K": {"600 K": 713, "900 K": 432}, "undoped_seebeck_coefficient_by_axis_microvolt_per_K": {"a": {"600 K": 91, "900 K": -19}, "c": {"600 K": 284, "900 K": 184}}, "undoped_conductivity_over_relaxation_time_1e18_per_ohm_m_s": {"600 K": 2e-05, "900 K": 0.0022}, "undoped_conductivity_over_relaxation_time_by_axis_1e18_per_ohm_m_s": {"a": {"600 K": 1.7e-05, "900 K": 0.002}, "c": {"600 K": 2.5e-05, "900 K": 0.0024}}, "undoped_carriers_of_each_sign_per_cm3": {"600 K": 160000000000000.0, "900 K": 2.2e+16}, "fermi_level_below_the_valence_band_top_eV": {"300 K": [-0.03, 0.04, 0.18, 0.46], "600 K": [-0.14, -0.02, 0.15, 0.43], "900 K": [-0.29, -0.1, 0.1, 0.39]}, "conductivity_mass_in_electron_masses": {"300 K": [0.32, 0.35, 0.46, 0.92], "600 K": [0.4, 0.42, 0.51, 1.0], "900 K": [0.51, 0.52, 0.6, 1.1]}, "seebeck_mass_in_electron_masses": {"300 K": [0.31, 0.35, 0.52, 0.96], "600 K": [0.43, 0.44, 0.55, 0.92], "900 K": [0.53, 0.54, 0.61, 0.88]}, "highest_power_factor_over_relaxation_time_1e10_W_per_m_K2_s": {"300 K": 3.1, "600 K": 9.8, "900 K": 18}, "doping_at_that_power_factor_per_cm3": {"300 K": 6e+19, "600 K": 1e+20, "900 K": 3e+20}, "seebeck_coefficient_at_that_power_factor_microvolt_per_K": {"300 K": 87, "600 K": 115, "900 K": 130}, "with_a_coefficient_of_at_least_100_microvolt_per_K": {"highest_power_factor_over_relaxation_time_1e10_W_per_m_K2_s": {"300 K": 3.1}, "doping_at_that_power_factor_per_cm3": {"300 K": 4e+19}, "seebeck_coefficient_at_that_power_factor_microvolt_per_K": {"300 K": 100}}, "gap_of_these_bands_eV": 1.25}, "structure": {"cell": {"a": 7.428, "c": 12.553}, "sites": [["Ba", "6h", 0.8277, 0.6554, 0.25], ["Sr", "6g", 0.5, 0, 0], ["Sb", "2a", 0, 0, 0], ["Sb", "2c", "1/3", "2/3", 0.25], ["N", "4f", "1/3", "2/3", 0.6147]], "relaxed_in": "r²SCAN+rVV10", "starting_structure": "a calculated one from the Materials Project"}, "ground_state": {"method": "r²SCAN+rVV10", "program": "dft", "energy_above_hull_meV_per_atom": 12, "magnetic_order": "none"}, "notes_on_the_results": {"notes": ["The bands are r²SCAN's, corrected by a fit to HSE06's own levels at 36 k-points. Near the edges the fit misses a point that is left out of it by about 5 meV, on average.", "The bands have a gap of 1.25 eV, against a gap of 0.94 eV in r²SCAN with spin–orbit coupling.", "The sums count the calculated bands' states within 1.2 eV of the band edges, with BoltzTraP2's limit on the Fermi function's argument (fd._FD_XMAX) set to 60. For the second set, our script finds the mean squared velocity at each energy in bins of 0.005 meV, on up to eight randomly shifted k-meshes.", "BoltzTraP2 interpolated the bands from 91 k-points that symmetry leaves distinct, and misses further points near the edges by about 2 meV. The crystal's lattice planes lie up to 12.6 Å apart, so each k-point near a band edge was put on a line of 12 across the zone, at right angles to those planes. As a check, the sums were repeated with lines of half as many, and with a Fourier series that is smoother from one line to the next, each time with other random shifts. That changes the given tables of Seebeck coefficients and conductivities by 5% or less, with a coefficient's size taken as at least 86 μV/K and at most 500.", "The undoped values hang on the gap, and the coefficient above all on the assumption that electrons and holes have the same relaxation time. At 600 and 900 K they hold only for a perfect crystal, since a real one's defects can outnumber so few carriers. At 300 K so few carriers cross the gap that they aren't given.", "The highest power factor is sought among the dopings of 10¹⁷ to 10²¹ per cm³ that give the coefficient the carriers' own sign, and leave the Fermi level within 0.5 eV of the gap. At 300 K its coefficient is under 100 μV/K in size, so the carriers' own conduction of heat would leave a poor thermoelectric."]}, "run_times": {"this_property": ["r²SCAN single point, 2 runs (20 atoms): 14 s (18 k-points) and 14 s (75 k-points) on 4 vCPUs (Intel Xeon 6975P-C).", "r²SCAN single point with band energies, 2 runs (20 atoms, 75 k-points): 14 s (bands at 3 k-points) and 87 s (bands at 48 k-points) on 4 vCPUs (Intel Xeon).", "r²SCAN+SOC single point with band energies, 5 runs (20 atoms, 48 k-points): from 23 s (bands at 6 k-points) to 1.8 min (bands at 61 k-points) on 16 vCPUs, summing to 4.1 min.", "Gaussian-process model of a hybrid's correction to the bands, 3 runs: 1 to 2 s each on 4 vCPUs (AMD EPYC), summing to 5 s.", "HSE06+SOC single point with band energies, 5 runs (20 atoms, 18 k-points, bands at 6 k-points, light settings): 3.3 to 4.6 min each on 16 vCPUs, summing to 20 min.", "BoltzTraP2, band interpolation and Boltzmann transport, 3 runs (20 atoms, 21 bands): from 10 s to 11 s (both of those: 91 irreducible k-points) on 4 vCPUs (AMD EPYC), summing to 31 s.", "Together these used 6.6 vCPU-hours."]}}